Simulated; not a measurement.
{"formula": "KBe2CrF8", "space_group": "R-3", "property": "relaxed structure and formation energy", "method": {"name": "r²SCAN+U (U = 1 eV on Cr)", "program": "dft", "known_error": "On oxides and halides with a U in our tests, it missed measured formation enthalpies by 0.03 eV per atom and volumes by 1% on average. Its competing phases and elements may have used any of our builds. Put on one zero, their energies agreed within 0.13 meV per atom in nine of ten, but about one magnetic run in fifty ended in another state."}, "notes": ["A learned potential took the relaxation's first steps, and DFT finished it. No distortion of lower symmetry was looked for, except any that an order of spins or orbitals brings, so the crystal may be unstable against one.", "The hull is built from a list of measured and predicted phases of these elements, in the same method. Most of those were relaxed by a learned potential and then loosely by DFT, which in a few left the potential's cell as it was.", "The energies of the metals with a U, and of O₂, F₂ and Cl₂, each have a shift that is fitted to measured formation enthalpies.", "In our tests on fluorides of Cr and Co, the method favoured the metal's higher valence by about 0.2 eV per metal atom, which bears on the energy above the hull.", "A label such as F1 counts that element's sites, in the structure's order.", "The formation energy is relative to bcc K, hcp Be, Cr's fitted energy and F₂'s fitted energy.", "Our list of phases has no other structure of this formula, so none was compared.", "In our tests on five chlorides and bromides, the gap in r²SCAN with a U was up to 1.5 eV too narrow. We have tested no fluoride, whose gap may be several eV too narrow.", "r²SCAN+U can choose the wrong magnetic order, or give one to a crystal that really has none."], "caution": "Some of these results are doubtful; see the notes after them.", "values": {"formation_energy_eV_per_atom": -3.303, "energy_above_hull_meV_per_atom": 11, "band_gap_eV": 4.25, "gap_is_direct": true, "least_direct_gap_eV": 4.25, "density_g_per_cm3": 2.88, "volume_Å3_per_atom": 12.56, "magnetic_order": "ferromagnetic", "kind_of_order_is_decided_in_this_method": false, "net_moment_μB_per_formula_unit": 3.0, "dimensions_of_bonding": 3, "is_polar": false, "nearest_neighbours_Å": {"Be–F": 1.48, "Cr–F": 1.91, "K–F": 2.82}, "neighbours": {"K": "12 F (6 at 2.82 and 6 at 3.26 Å)", "Be": "4 F (1 at 1.48 and 3 at 1.58 Å) [BeF₄ tetrahedron]", "Cr": "6 F at 1.91 Å [CrF₆ octahedron]", "F1": "1 Be at 1.48 Å and 3 K at 2.82 Å", "F2": "1 Be at 1.58 Å, 1 Cr at 1.91 Å and 1 K at 3.26 Å"}, "shortest_distances_of_other_pairs_Å": {"Be–Cr": 3.22, "K–Be": 3.5}, "lowest_mixture_of_other_formulas": [{"formula": "BeF2", "space_group": "P3_121", "share_of_atoms": 0.5, "formation_energy_eV_per_atom": -3.517, "structure_is_from": "the Materials Project"}, {"formula": "KCrF4", "space_group": "Pnma", "share_of_atoms": 0.5, "formation_energy_eV_per_atom": -3.113, "structure_is_from": "the Materials Project"}], "energy_above_that_mixture_meV_per_atom": 11}, "structure": {"cell": {"a": 4.725, "c": 23.387}, "sites": [["K", "3a", 0, 0, 0], ["Be", "6c", 0, 0, 0.2398], ["Cr", "3b", 0, 0, 0.5], ["F", "6c", 0, 0, 0.303], ["F", "18f", 0.0098, 0.3716, 0.8819]], "relaxed_in": "r²SCAN+U (U = 1 eV on Cr)", "before_relaxation": {"source": "a calculated one from the Alexandria database", "space_group": "R-3", "cell": {"a": 4.829, "c": 24.228}, "sites": [["K", "3a", 0, 0, 0], ["Be", "6c", 0, 0, 0.2387], ["Cr", "3b", 0, 0, 0.5], ["F", "6c", 0, 0, 0.3002], ["F", "18f", 0.0108, 0.3791, 0.8813]]}}, "notes_on_the_results": {"notes": ["The lowest orders that were compared lie within 1 meV per magnetic atom of each other, so in this method the crystal would order only below about 10 K, if at all, unless other pairs of spins couple more strongly.", "Through its 4 F, Be shares corners with 3 Cr. Through its 6 F, Cr shares corners with 6 Be. That count leaves out K.", "The magnetic order is undecided, since the lowest states are too close to rank with confidence.", "Occupations of the d shells' natural orbitals, out of 1 for each spin, with U = 1 eV on Cr: Cr, majority 0.97 × 3, 0.23 × 2 and minority 0.19 × 2, 0.09, 0.08 × 2.", "The band gap is direct, at the zone-boundary point k = (0, 0.5, 1). Both edges of the gap belong to the majority spin. The valence bands are as high at the zone-boundary point k = (0.5, 0, 0.5), to within 0.01 eV. Here k is in the reciprocal axes of the conventional cell."]}, "run_times": {"relaxation_and_ground_state": ["The learned potential PET-OMat, first guess at the structure, which DFT may not use (12 atoms): 12 s on 4 vCPUs (AMD EPYC).", "r²SCAN+U single point, 6 runs: from 7 s (12 atoms, 64 k-points, light settings) to 14 s (24 atoms, 49 k-points, spin-polarised, light settings) on 4 vCPUs (Intel Xeon), summing to 66 s.", "r²SCAN+U single point, 4 runs (spin-polarised): from 7 s (24 atoms, 32 k-points, light settings) to 15 s (24 atoms, 128 k-points) on 16 vCPUs (Intel Xeon), summing to 43 s.", "r²SCAN+U relaxation (12 atoms, 64 k-points, spin-polarised, 8 steps): 10 s on 16 vCPUs (Intel Xeon).", "r²SCAN+U single point with band energies, 2 runs (12 atoms, 256 k-points, spin-polarised): 7 s (bands at 19 k-points) and 9 s (bands at 69 k-points) on 16 vCPUs (Intel Xeon).", "Together these used 24 vCPU-minutes."]}}